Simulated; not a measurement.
{"formula": "MgZnSnF6", "space_group": "P312", "property": "Seebeck coefficient against doping and temperature", "of": {"carriers": "holes"}, "method": {"name": "Boltzmann equation at a constant relaxation time, on r²SCAN's bands with spin–orbit coupling", "program": "The DFT code and BoltzTraP2 26.3.1", "known_error": "In our only tests with gaps over 1 eV in r²SCAN, on three oxides and TiCoSb, whose gaps reach 2.2 eV, it fell short of all 14 measured coefficients, typically by a third."}, "notes": ["BoltzTraP2 interpolated the bands from 93 k-points that symmetry leaves distinct, and misses further points near the edges by about 1 meV.", "Each mass is that of one parabolic band with as many holes and the same conductivity or Seebeck coefficient.", "The values without an axis are for grains of all orientations side by side.", "While one sign of carrier conducts, the coefficient depends on how the relaxation time changes with energy, and not on its length. The second set of values has scattering in proportion to the density of states, which in doped crystals missed measurements by more, nearly always falling short, and sometimes had the wrong sign.", "Doping only moves the Fermi level in the static crystal's bands, which is crude at 10²¹ per cm³. Phonon drag and polarons are left out, and whether the crystal can be so doped or so heated isn't calculated.", "The remaining notes are on the crystal's structure and ground state.", "The gap of a halide in r²SCAN is typically 25 to 35% too narrow, by our tests."], "caution": "Some of these results are doubtful; see the notes after them.", "values": {"net_doping_per_cm3": [1e+18, 1e+19, 1e+20, 1e+21], "seebeck_coefficient_microvolt_per_K": {"300 K": [579, 382, 194, 65], "600 K": [680, 482, 288, 126], "900 K": [742, 543, 347, 168]}, "seebeck_coefficient_with_scattering_by_density_of_states_microvolt_per_K": {"300 K": [522, 325, 144, 20], "600 K": [612, 414, 220, 55], "900 K": [669, 471, 275, 99]}, "seebeck_coefficient_by_axis_microvolt_per_K": {"a": {"300 K": [580, 383, 195, 65], "600 K": [680, 482, 288, 124], "900 K": [740, 542, 346, 165]}, "c": {"300 K": [578, 381, 193, 64], "600 K": [680, 482, 288, 128], "900 K": [744, 546, 350, 172]}}, "conductivity_over_relaxation_time_1e18_per_ohm_m_s": {"300 K": [0.022, 0.22, 2.1, 18], "600 K": [0.019, 0.19, 1.9, 16], "900 K": [0.016, 0.16, 1.6, 14]}, "conductivity_over_relaxation_time_by_axis_1e18_per_ohm_m_s": {"a": {"300 K": [0.02, 0.2, 2.0, 16], "600 K": [0.018, 0.18, 1.7, 15], "900 K": [0.015, 0.15, 1.4, 13]}, "c": {"300 K": [0.025, 0.25, 2.5, 20], "600 K": [0.022, 0.22, 2.1, 18], "900 K": [0.018, 0.18, 1.8, 16]}}, "fermi_level_below_the_valence_band_top_eV": {"300 K": [-0.11, -0.05, 0.02, 0.16], "600 K": [-0.28, -0.16, -0.03, 0.13], "900 K": [-0.48, -0.3, -0.12, 0.09]}, "conductivity_mass_in_electron_masses": {"300 K": [1.3, 1.3, 1.3, 1.6], "600 K": [1.5, 1.5, 1.5, 1.8], "900 K": [1.8, 1.8, 1.8, 2.1]}, "seebeck_mass_in_electron_masses": {"300 K": [1.9, 1.9, 2.0, 2.2], "600 K": [2.1, 2.1, 2.1, 2.4], "900 K": [2.3, 2.3, 2.3, 2.4]}, "highest_power_factor_over_relaxation_time_1e10_W_per_m_K2_s": {"300 K": 8.8, "600 K": 25, "900 K": 38}, "doping_at_that_power_factor_per_cm3": {"300 K": 2e+20, "600 K": 9e+20, "900 K": 1e+21}, "seebeck_coefficient_at_that_power_factor_microvolt_per_K": {"300 K": 136, "600 K": 130, "900 K": 168}, "gap_of_these_bands_eV": 4.02}, "structure": {"cell": {"a": 5.294, "c": 5.104}, "sites": [["Mg", "1a", 0, 0, 0], ["Zn", "1c", "1/3", "2/3", 0], ["Sn", "1f", "2/3", "1/3", 0.5], ["F", "6l", 0.0284, 0.3273, 0.2137]], "relaxed_in": "r²SCAN", "starting_structure": "a calculated one from the Alexandria database"}, "ground_state": {"method": "r²SCAN", "program": "dft", "energy_above_hull_meV_per_atom": 58, "magnetic_order": "none"}, "notes_on_the_results": {"notes": ["The bands have a gap of 4.02 eV, against a gap of 4.05 eV without spin–orbit coupling.", "Within 0.3 eV of their top, the valence bands have maxima at a point near k = (0.67, −0.33, 0.19) (2 valleys). Here k is in the reciprocal axes of the conventional cell. Valleys with a barrier of under 15 meV between them count as one.", "The highest power factor is sought among the dopings of 10¹⁷ to 10²¹ per cm³ that give the coefficient the carriers' own sign, and leave the Fermi level within 0.5 eV of the gap. At 900 K it is still rising at one of those limits."]}, "run_times": {"this_property": ["r²SCAN+SOC single point with band energies, 2 runs (9 atoms, 81 k-points): 11 s (bands at 52 k-points) and 12 s (bands at 81 k-points) on 16 vCPUs (AMD EPYC).", "BoltzTraP2, band interpolation and Boltzmann transport (9 atoms, 6 bands, 93 irreducible k-points): 5 s on 4 vCPUs (AMD EPYC).", "BoltzTraP2, band interpolation and search for valleys (9 atoms, 6 bands, 93 irreducible k-points): 3 s on 4 vCPUs (AMD EPYC).", "Together these used 6.7 vCPU-minutes."]}}